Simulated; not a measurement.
{"material": "MgPSe₃ on MoSi₂N₄", "family": "stacked monolayers of unlike semiconductors", "design": {"first": "MoSi2N4", "second": "MgPSe3"}, "what": "The band offsets of one monolayer on another. The barrier for an electron is the second sheet's conduction edge less the first's, and for a hole the first's valence edge less the second's. Where a sheet's two faces are of different elements, the one named last faces the other sheet. A polar sheet's free structure may be given either way up. No sheet's stability was tested. Structures are Cartesian, in Å.", "method": "Each free sheet is relaxed in r²SCAN+rVV10 within its structure type, after a rough relaxation in PBEsol. Its band edges against the vacuum are HSE06's, with r²SCAN's shift by spin–orbit coupling. A slightly strained common cell, relaxed in r²SCAN+rVV10, adds the dipole that joining makes. It stands for a twisted or incommensurate stack, on which the spacing and binding depend. The sheets' mixing of states and screening of each other are left out, as are excitons, and an alloy is one ordered cell. All is in VASP, without spin polarisation.", "check_against_measurements": {"summary": "No barrier for electrons was scored against a measurement in this family. Five between dichalcogenides of Mo, W or Pt were missed by 0.07 eV on average (Baranowski 2017, Li 2021, Catanzaro 2023, Zhao 2024, Zhang 2025). The one that was found for another sheet, from MoS₂ into BN, is converted from two measurements for holes that disagree (Xing 2020, Huberich 2026), and the calculation is 1.3 eV under their mean. The barrier for holes failed its check, mostly through doubtful measurements that it missed by up to 2.8 eV, as from WSe₂ into SnS₂ (Zribi 2019). It was 0.4 to 0.5 eV too small into BN from three dichalcogenides (Ulstrup 2019, Sushko 2020, Magorrian 2022), and 0.4 too large from MoSe₂ into PbI₂ (Xiao 2020). From WS₂ into GaS it is 0.97 eV, against 0.58 for stoichiometric GaS and 0.92 for a sulphur-poor film (Lu 2021). The least change below is a guess from those misses. No binding energy was checked.", "properties": {"barrier for electrons": {"bar": "unchecked", "least_change_taken_as_resolved": "0.6 eV"}}, "failed": {"barrier for holes": "an error in a change of 1.12 eV, against a bar of 0.35 and 1.07 for predicting no change, mostly through three doubtful measurements among nine"}}, "caution": "Some of these results are doubtful; see the notes after them.", "first": {"name": "MoSi2N4", "formula": "MoSi2N4", "structure_type": "seven planes, like MoSi₂N₄", "edges_against_the_facing_vacuum_eV": {"r2SCAN": {"valence": -5.444, "conduction": -3.516}, "HSE06": {"valence": -5.892, "conduction": -3.493}, "HSE06_with_spin_orbit_shift": {"valence": -5.893, "conduction": -3.497}}, "edges_in_this_cell's_zone": ["Γ", "K"], "gap_eV": 2.396, "least_direct_gap_eV": 2.538, "vacuum_rise_from_far_to_facing_side_eV": -0.0, "before_relaxing": {"symbols": ["N", "Si", "N", "Mo", "N", "Si", "N"], "cell": [[2.9484, 0.0, 0.0], [-1.4742, 2.553389, 0.0], [0.0, 0.0, 21.283563]], "positions": [[1.4742, 0.85113, 7.0], [0.0, 1.70226, 7.643982], [0.0, 1.70226, 9.463982], [0.0, 0.0, 10.641782], [0.0, 1.70226, 11.819581], [0.0, 1.70226, 13.639581], [1.4742, 0.85113, 14.283563]]}, "relaxed": {"symbols": ["N", "Si", "N", "Mo", "N", "Si", "N"], "cell": [[2.891217, 0.0, 0.0], [-1.445609, 2.503867, 0.0], [0.0, 0.0, 20.957404]], "positions": [[1.445609, 0.834622, 7.0], [0.0, 1.669245, 7.495911], [0.0, 1.669245, 9.231317], [0.0, -0.0, 10.478702], [0.0, 1.669245, 11.726088], [0.0, 1.669245, 13.461494], [1.445609, 0.834622, 13.957404]]}}, "second": {"name": "MgPSe3", "formula": "MgPSe3", "structure_type": "a honeycomb of cations around pairs of P, like FePS₃", "edges_against_the_facing_vacuum_eV": {"r2SCAN": {"valence": -6.243, "conduction": -3.747}, "HSE06": {"valence": -6.587, "conduction": -3.539}, "HSE06_with_spin_orbit_shift": {"valence": -6.573, "conduction": -3.535}}, "edges_in_this_cell's_zone": ["K", "K"], "gap_eV": 3.039, "least_direct_gap_eV": 3.039, "vacuum_rise_from_far_to_facing_side_eV": -0.0, "before_relaxing": {"symbols": ["Mg", "Mg", "Se", "Se", "Se", "Se", "Se", "Se", "P", "P"], "cell": [[6.404, 0.0, 0.0], [-3.202, 5.546027, 0.0], [0.0, 0.0, 17.430287]], "positions": [[0.0, 0.0, 8.74005], [3.202, 1.848676, 8.690238], [1.034246, 1.860877, 7.0], [-1.07331, 1.883431, 10.430287], [-2.107556, 3.719905, 7.0], [-1.034246, 5.533825, 10.430287], [1.07331, 5.511272, 7.0], [2.107556, 3.674797, 10.430287], [0.0, 3.697351, 7.608513], [0.0, 3.697351, 9.821775]]}, "relaxed": {"symbols": ["Mg", "Mg", "Se", "Se", "Se", "Se", "Se", "Se", "P", "P"], "cell": [[6.390194, -0.0, 0.0], [-3.195097, 5.53407, 0.0], [0.0, 0.0, 17.432024]], "positions": [[0.0, 0.0, 8.762135], [3.195097, 1.84469, 8.66989], [1.029954, 1.853547, 7.0], [5.315292, 1.879497, 10.432025], [-2.104855, 3.715331, 7.0], [2.165143, -0.008857, 10.432025], [1.074901, 5.499263, 7.0], [2.104855, 3.663429, 10.432025], [0.0, 3.68938, 7.608555], [0.0, 3.68938, 9.82347]]}}, "alignment": "type I, with both carriers lowest in MoSi₂N₄", "barriers_from_first_into_second_eV": {"electron": 0.047, "hole": 0.595}, "stack": {"principal_strains": [[-0.0212, -0.0212], [0.0227, 0.0227]], "spacing_A": 3.426, "rigid_binding_meV_per_A2": 15.33, "rise_of_second_sheet_by_the_dipole_eV": 0.085, "before_relaxing": {"symbols": ["N", "Si", "N", "Mo", "N", "Si", "N", "N", "Si", "N", "Mo", "N", "Si", "N", "N", "Si", "N", "Mo", "N", "Si", "N", "N", "Si", "N", "Mo", "N", "Si", "N", "N", "Si", "N", "Mo", "N", "Si", "N", "N", "Si", "N", "Mo", "N", "Si", "N", "N", "Si", "N", "Mo", "N", "Si", "N", "N", "Si", "N", "Mo", "N", "Si", "N", "N", "Si", "N", "Mo", "N", "Si", "N", "N", "Si", "N", "Mo", "N", "Si", "N", "N", "Si", "N", "Mo", "N", "Si", "N", "N", "Si", "N", "Mo", "N", "Si", "N", "N", "Si", "N", "Mo", "N", "Si", "N", "N", "Si", "N", "Mo", "N", "Si", "N", "N", "Si", "N", "Mo", "N", "Si", "N", "N", "Si", "N", "Mo", "N", "Si", "N", "Mg", "Mg", "Se", "Se", "Se", "Se", "Se", "Se", "P", "P", "Mg", "Mg", "Se", "Se", "Se", "Se", "Se", "Se", "P", "P", "Mg", "Mg", "Se", "Se", "Se", "Se", "Se", "Se", "P", "P"], "cell": [[11.319229, 0.0, 0.0], [-5.659616, 9.802739, 0.0], [0.0, 0.0, 27.521429]], "positions": [[1.414904, 0.816895, 7.0], [0.0, 1.63379, 7.495911], [0.0, 1.63379, 9.231317], [0.0, 0.0, 10.478702], [0.0, 1.63379, 11.726088], [0.0, 1.63379, 13.461494], [1.414904, 0.816895, 13.957404], [0.0, 3.267579, 7.0], [-1.414904, 4.084475, 7.495911], [-1.414904, 4.084475, 9.231317], [-1.414904, 2.450685, 10.478702], [-1.414904, 4.084475, 11.726088], [-1.414904, 4.084475, 13.461494], [0.0, 3.267579, 13.957404], [-1.414904, 5.718264, 7.0], [-2.829808, 6.53516, 7.495911], [-2.829808, 6.53516, 9.231317], [-2.829808, 4.90137, 10.478702], [-2.829808, 6.53516, 11.726088], [-2.829808, 6.53516, 13.461494], [-1.414904, 5.718264, 13.957404], [-2.829808, 8.168949, 7.0], [-4.244712, 8.985845, 7.495911], [-4.244712, 8.985845, 9.231317], [-4.244712, 7.352054, 10.478702], [-4.244712, 8.985845, 11.726088], [-4.244712, 8.985845, 13.461494], [-2.829808, 8.168949, 13.957404], [4.244712, 0.816895, 7.0], [2.829807, 1.63379, 7.495911], [2.829807, 1.63379, 9.231317], [2.829807, 0.0, 10.478702], [2.829807, 1.63379, 11.726088], [2.829807, 1.63379, 13.461494], [4.244712, 0.816895, 13.957404], [2.829808, 3.267579, 7.0], [1.414903, 4.084475, 7.495911], [1.414903, 4.084475, 9.231317], [1.414903, 2.450685, 10.478702], [1.414903, 4.084475, 11.726088], [1.414903, 4.084475, 13.461494], [2.829808, 3.267579, 13.957404], [1.414904, 5.718264, 7.0], [-1e-06, 6.53516, 7.495911], [-1e-06, 6.53516, 9.231317], [-1e-06, 4.90137, 10.478702], [-1e-06, 6.53516, 11.726088], [-1e-06, 6.53516, 13.461494], [1.414904, 5.718264, 13.957404], [-0.0, 8.168949, 7.0], [-1.414905, 8.985845, 7.495911], [-1.414905, 8.985845, 9.231317], [-1.414905, 7.352054, 10.478702], [-1.414905, 8.985845, 11.726088], [-1.414905, 8.985845, 13.461494], [-0.0, 8.168949, 13.957404], [7.074519, 0.816895, 7.0], [5.659615, 1.63379, 7.495911], [5.659615, 1.63379, 9.231317], [5.659615, 0.0, 10.478702], [5.659615, 1.63379, 11.726088], [5.659615, 1.63379, 13.461494], [7.074519, 0.816895, 13.957404], [5.659615, 3.267579, 7.0], [4.244711, 4.084475, 7.495911], [4.244711, 4.084475, 9.231317], [4.244711, 2.450685, 10.478702], [4.244711, 4.084475, 11.726088], [4.244711, 4.084475, 13.461494], [5.659615, 3.267579, 13.957404], [4.244711, 5.718264, 7.0], [2.829807, 6.53516, 7.495911], [2.829807, 6.53516, 9.231317], [2.829807, 4.90137, 10.478702], [2.829807, 6.53516, 11.726088], [2.829807, 6.53516, 13.461494], [4.244711, 5.718264, 13.957404], [2.829807, 8.168949, 7.0], [1.414903, 8.985845, 7.495911], [1.414903, 8.985845, 9.231317], [1.414903, 7.352054, 10.478702], [1.414903, 8.985845, 11.726088], [1.414903, 8.985845, 13.461494], [2.829807, 8.168949, 13.957404], [9.904326, 0.816895, 7.0], [8.489422, 1.63379, 7.495911], [8.489422, 1.63379, 9.231317], [8.489422, 0.0, 10.478702], [8.489422, 1.63379, 11.726088], [8.489422, 1.63379, 13.461494], [9.904326, 0.816895, 13.957404], [8.489422, 3.267579, 7.0], [7.074518, 4.084475, 7.495911], [7.074518, 4.084475, 9.231317], [7.074518, 2.450685, 10.478702], [7.074518, 4.084475, 11.726088], [7.074518, 4.084475, 13.461494], [8.489422, 3.267579, 13.957404], [7.074518, 5.718264, 7.0], [5.659614, 6.53516, 7.495911], [5.659614, 6.53516, 9.231317], [5.659614, 4.90137, 10.478702], [5.659614, 6.53516, 11.726088], [5.659614, 6.53516, 13.461494], [7.074518, 5.718264, 13.957404], [5.659614, 8.168949, 7.0], [4.24471, 8.985845, 7.495911], [4.24471, 8.985845, 9.231317], [4.24471, 7.352054, 10.478702], [4.24471, 8.985845, 11.726088], [4.24471, 8.985845, 13.461494], [5.659614, 8.168949, 13.957404], [5.969614, 3.43758, 18.759294], [2.196538, 3.43758, 18.851539], [4.109615, 2.322605, 20.521429], [0.300942, 4.490899, 17.089404], [0.274402, 8.873453, 20.521429], [4.056537, 4.552554, 17.089404], [-3.45402, 8.91942, 20.521429], [2.232135, 1.269287, 17.089404], [4.083076, 0.17, 19.912874], [4.083076, 0.17, 17.697959], [0.309999, 6.70516, 18.759294], [-3.463077, 6.70516, 18.851539], [-1.55, 5.590185, 20.521429], [5.960557, 7.758478, 17.089404], [0.274402, 2.338293, 20.521429], [-1.603078, 7.820134, 17.089404], [7.865211, 2.38426, 20.521429], [7.89175, 4.536866, 17.089404], [-1.576539, 3.43758, 19.912874], [-1.576539, 3.43758, 17.697959], [0.31, 0.17, 18.759294], [7.856153, 0.17, 18.851539], [4.109614, 8.857765, 20.521429], [5.960558, 1.223319, 17.089404], [5.934017, 5.605873, 20.521429], [9.716152, 1.284975, 17.089404], [2.205595, 5.65184, 20.521429], [2.232135, 7.804446, 17.089404], [4.083076, 6.70516, 19.912874], [4.083076, 6.70516, 17.697959]]}, "relaxed": {"symbols": ["N", "Si", "N", "Mo", "N", "Si", "N", "N", "Si", "N", "Mo", "N", "Si", "N", "N", "Si", "N", "Mo", "N", "Si", "N", "N", "Si", "N", "Mo", "N", "Si", "N", "N", "Si", "N", "Mo", "N", "Si", "N", "N", "Si", "N", "Mo", "N", "Si", "N", "N", "Si", "N", "Mo", "N", "Si", "N", "N", "Si", "N", "Mo", "N", "Si", "N", "N", "Si", "N", "Mo", "N", "Si", "N", "N", "Si", "N", "Mo", "N", "Si", "N", "N", "Si", "N", "Mo", "N", "Si", "N", "N", "Si", "N", "Mo", "N", "Si", "N", "N", "Si", "N", "Mo", "N", "Si", "N", "N", "Si", "N", "Mo", "N", "Si", "N", "N", "Si", "N", "Mo", "N", "Si", "N", "N", "Si", "N", "Mo", "N", "Si", "N", "Mg", "Mg", "Se", "Se", "Se", "Se", "Se", "Se", "P", "P", "Mg", "Mg", "Se", "Se", "Se", "Se", "Se", "Se", "P", "P", "Mg", "Mg", "Se", "Se", "Se", "Se", "Se", "Se", "P", "P"], "cell": [[11.319229, 0.0, 0.0], [-5.659616, 9.802739, 0.0], [0.0, 0.0, 27.844481]], "positions": [[1.415375, 0.817571, 7.000156], [0.000413, 1.634471, 7.51907], [0.000517, 1.634764, 9.247736], [0.000463, 0.000561, 10.509077], [0.000116, 1.634122, 11.771183], [-0.000678, 1.632923, 13.499059], [1.413012, 0.81671, 14.017267], [0.0004, 3.268334, 7.000002], [-1.414486, 4.085141, 7.519352], [-1.414627, 4.085265, 9.248263], [-1.414723, 2.451291, 10.510401], [-1.414686, 4.085258, 11.774214], [-1.414231, 4.085031, 13.502392], [-0.000682, 3.265836, 14.019725], [-1.414489, 5.718871, 7.000066], [-2.829382, 6.53578, 7.519307], [-2.829251, 6.535413, 9.248326], [-2.82962, 4.901804, 10.511398], [-2.829573, 6.535287, 11.775024], [-2.830304, 6.536052, 13.504029], [-1.41501, 5.718884, 14.025343], [-2.829311, 8.169473, 7.0], [-4.244274, 8.986443, 7.51903], [-4.243855, 8.98617, 9.247718], [-4.244206, 7.352358, 10.510453], [-4.244392, 8.986555, 11.770886], [-4.245538, 8.98714, 13.498489], [-2.831749, 8.170334, 14.019449], [4.24513, 0.817492, 7.000271], [2.830252, 1.634442, 7.519596], [2.830472, 1.634486, 9.248648], [2.830312, 0.000596, 10.510927], [2.830345, 1.634097, 11.77551], [2.829041, 1.63402, 13.504968], [4.244254, 0.816042, 14.025966], [2.830206, 3.268203, 7.000227], [1.415272, 4.085102, 7.519407], [1.415233, 4.08495, 9.248395], [1.415407, 2.45118, 10.511235], [1.415212, 4.084951, 11.775439], [1.414818, 4.084419, 13.504607], [2.830019, 3.268062, 14.024603], [1.41521, 5.718829, 7.000094], [0.000358, 6.535777, 7.519392], [0.000126, 6.5355, 9.248523], [0.000363, 4.901896, 10.511555], [0.000309, 6.53537, 11.775781], [0.000846, 6.535843, 13.505128], [1.416079, 5.718674, 14.024437], [0.000337, 8.169448, 7.000061], [-1.414495, 8.986409, 7.519383], [-1.414468, 8.986145, 9.248401], [-1.414566, 7.352353, 10.511754], [-1.414498, 8.986364, 11.775056], [-1.414587, 8.985342, 13.503699], [0.00186, 8.170173, 14.022563], [7.074852, 0.817487, 7.000189], [5.660071, 1.634441, 7.519677], [5.659668, 1.634408, 9.248864], [5.65982, 0.000579, 10.511363], [5.659585, 1.633968, 11.776478], [5.66046, 1.633723, 13.506232], [7.076848, 0.817006, 14.020486], [5.660022, 3.268164, 7.000163], [4.245161, 4.085084, 7.519606], [4.245042, 4.08463, 9.248744], [4.245045, 2.45119, 10.512214], [4.24497, 4.085224, 11.776318], [4.244989, 4.086375, 13.505853], [5.660083, 3.268337, 14.024761], [4.24506, 5.718761, 7.000176], [2.830167, 6.535764, 7.519262], [2.829741, 6.535114, 9.248088], [2.830093, 4.901541, 10.511416], [2.829777, 6.535261, 11.772956], [2.829833, 6.536972, 13.501042], [4.245244, 5.72209, 14.020567], [2.830108, 8.169434, 7.000107], [1.415268, 8.986424, 7.51923], [1.414648, 8.986188, 9.248117], [1.414919, 7.352417, 10.511019], [1.415128, 8.986493, 11.772726], [1.416755, 8.98683, 13.501065], [2.83203, 8.170346, 14.013842], [9.904694, 0.817592, 7.000116], [8.489819, 1.634445, 7.519232], [8.489282, 1.634651, 9.248094], [8.489421, 0.000576, 10.509707], [8.489825, 1.634213, 11.772493], [8.491338, 1.632947, 13.500995], [9.905165, 0.814894, 14.013184], [8.489847, 3.26827, 7.000083], [7.074959, 4.085058, 7.519467], [7.074713, 4.084765, 9.248568], [7.074578, 2.451107, 10.511692], [7.074989, 4.084897, 11.77595], [7.075652, 4.084745, 13.505277], [8.491302, 3.266508, 14.021778], [7.074977, 5.718801, 7.000129], [5.660021, 6.535744, 7.519213], [5.660091, 6.535, 9.248001], [5.659923, 4.901497, 10.511471], [5.660123, 6.535397, 11.772589], [5.660226, 6.537374, 13.500628], [7.073759, 5.719339, 14.023191], [5.66006, 8.169445, 7.000139], [4.245088, 8.986458, 7.518842], [4.244819, 8.98609, 9.247248], [4.244937, 7.352118, 10.509749], [4.245083, 8.986225, 11.768572], [4.245428, 8.986232, 13.495424], [5.659338, 8.170834, 14.012256], [5.975203, 3.429548, 19.120595], [2.17618, 3.431105, 19.171552], [4.106825, 2.288742, 20.842203], [0.270894, 4.480703, 17.443933], [0.246753, 8.891749, 20.844254], [4.058634, 4.581327, 17.448956], [-3.421926, 8.933925, 20.843157], [2.261405, 1.248895, 17.444894], [4.084368, 0.170797, 20.249512], [4.084447, 0.168307, 18.039026], [0.315533, 6.696764, 19.118961], [-3.48402, 6.698206, 19.172164], [-1.552827, 5.55728, 20.84306], [5.931709, 7.741736, 17.44938], [0.246533, 2.356439, 20.84305], [-1.598388, 7.851697, 17.448322], [7.897512, 2.398479, 20.843097], [7.918254, 4.518356, 17.443681], [-1.575669, 3.439551, 20.249761], [-1.576355, 3.438676, 18.039389], [0.316096, 0.162092, 19.119609], [7.834712, 0.163493, 19.172244], [4.106968, 8.823924, 20.84078], [5.92987, 1.210075, 17.442688], [5.906109, 5.624007, 20.844467], [9.718189, 1.321272, 17.447484], [2.237683, 5.665825, 20.844481], [2.255539, 7.781072, 17.450523], [4.08362, 6.704977, 20.249724], [4.082889, 6.701355, 18.039226]]}}, "notes_on_the_results": {"warnings": ["One barrier is too near zero for this method to settle the type of alignment."]}, "run_times": ["r²SCAN+rVV10 relaxation of a free sheet in VASP, on 11×11 k-points (7 atoms): 274 s on 16 vCPUs (AMD EPYC).", "r²SCAN and HSE06 bands of a free sheet in VASP, on 18×18 k-points (7 atoms): 652 s on 16 vCPUs (AMD EPYC).", "r²SCAN bands of a free sheet with spin–orbit coupling in VASP, on 36×36 k-points (7 atoms): 865 s on 16 vCPUs (AMD EPYC).", "r²SCAN+rVV10 relaxation of a free sheet in VASP, on 5×5 k-points (10 atoms): 981 s on 16 vCPUs (AMD EPYC).", "r²SCAN and HSE06 bands of a free sheet in VASP, on 6×6 k-points (10 atoms): 376 s on 60 vCPUs (AMD EPYC).", "r²SCAN bands of a free sheet with spin–orbit coupling in VASP, on 6×6 k-points (10 atoms): 113 s on 60 vCPUs (AMD EPYC).", "r²SCAN+rVV10 search for the stack's spacing in VASP, on 2×2 k-points (142 atoms): 8,272 s on 60 vCPUs (AMD EPYC).", "r²SCAN+rVV10 relaxation of the stack in VASP, on 2×2 k-points, 2 runs (142 atoms): 1,604 to 2,297 s each on 60 vCPUs (AMD EPYC).", "r²SCAN+rVV10 energy and dipole of the stack in VASP, on 2×2 k-points (142 atoms): 1,431 s on 60 vCPUs (AMD EPYC).", "r²SCAN+rVV10 energy and dipole of the stack's lower sheet in VASP, on 2×2 k-points (112 atoms): 873 s on 60 vCPUs (AMD EPYC).", "r²SCAN+rVV10 energy and dipole of the stack's upper sheet in VASP, on 2×2 k-points (30 atoms): 275 s on 60 vCPUs (AMD EPYC)."]}